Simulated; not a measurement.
{"film": "amorphous WO₃", "guest": "K", "method": "Plane-wave PAW DFT in our DFT code, at Γ, in fixed periodic cells with one added atom of the guest. Many starts were proposed by a learned potential, and r²SCAN found every structure here, with a cutoff of 330 eV, coarse grids and a held total spin. Energies are single points at those structures, with a free spin and the program's search for lower electronic states, in r²SCAN, r²SCAN+rVV10 and PBEsol at 570 eV, and in HSE06 and DD-PBE0 at 510 eV. (The cutoffs are smooth, and the program's warnings quote their upper ends, 10% higher.) Another method may prefer another site, spin or path than r²SCAN's. DD-PBE0 is PBE0 with 1/ε∞ of exact exchange, here 0.29. A full shell with a wide gap was tested for a magnetic state only in r²SCAN. There is no spin–orbit coupling, and no thermal or zero-point term. A cell's highest filled and lowest empty Kohn–Sham levels are given where they lie at the guest, shifted for its images, which can put them outside the gap.", "cells": "The film is modelled by 6 periodic cells, with no surface, which were chosen from 7 for a low energy and a wide gap. First the learned potential PET-MAD-S 1.6 quenched them from the melt at a median rate of about 70 K/ps, with springs to keep hot anions from pairing. r²SCAN, in an earlier build of our DFT code, then aged each by keeping whichever of over 100 local disturbances lowered it, and r²SCAN+rVV10 relaxed it to zero stress. The cells that are wide enough to use are open ones, with large voids and many terminal O. This record uses 2 of them.", "check_against_measurements": "We found no measured energy of solution or charge level to check these against. Ten ions' bonds in silica, two silicate glasses and As₂Se₃ were a mean of 3.7% from those in X-ray absorption, and mostly too long, which missed our mark of 3%. The measured ions have compensating charges nearby, which these lack, and six are in a glass of another composition.", "known_errors": "Cells scatter by a median 0.14 eV, and in 10 trials another seed's first search moved the stablest energy by a mean of 0.15 eV (each about 6% of a typical one), and at worst by 0.65 eV. In cells four times as large, 9 energies at charge +1 moved by a mean of 0.02 eV (about 1%), 16 at +2 by 0.10 eV (2%), and 10 at higher charges by 0.25 eV (5%), and at worst by 0.53 eV. About a tenth of charged sites have a potential that is centred away from the guest, and can be further off. VASP's r²SCAN, at the same structures, differed from 21 energies of solution by a mean of 0.04 eV (1.5%). A search twice as hard found a site over 0.1 eV lower for 16 of 81 charges, and ended that much higher for 3. Real films have rarer and deeper sites, and other defects, than a few small cells do, and their density may differ.", "film_alone": {"atoms_in_a_cell": {"O": 81, "W": 27}, "density_g_per_cm3": 5.0, "gap_at_Γ_eV": {"r²SCAN": 2.71, "r²SCAN+rVV10": 2.71, "PBEsol": 2.35, "HSE06": 3.7, "DD-PBE0": 4.81}}, "definitions": "An energy of solution is that of moving one atom from its own crystal (bcc K, relaxed in each semilocal method on a dense mesh), or from the vacuum, to the lowest site found in a cell. Any electrons go to or from the middle of that method's gap. A real contact sets another Fermi level, and each eV higher adds the charge × 1 eV, so a negative energy needn't mean that the metal dissolves. A charge is the whole cell's, and needn't be the guest's oxidation state. Its images are corrected by Kumagai and Oba's scheme. Charges from 0 to +1 were tried. A learned potential relaxed over 100 starts in a cell, in its voids and its bonds, and at each charge r²SCAN relaxed the lowest few and some others. The guest replaces no atom, so a slow reaction with the film could end lower. A charge has values only if r²SCAN leaves no loose electron, hole or spin in the film in at least half of the cells, though the film's own bonds may take up or give a pair of electrons. A level under 0 or over the gap lies in a band. Two of the film's atoms count as bonded up to 0.33 Å over their covalent radii's sum, unless both are Si, Ge, B or P and they share two or more N, O or C neighbours. A bond is listed as broken or made only if their distance also changes by over 0.5 Å, and a metal's contacts with metals, Si or Ge aren't listed.", "stablest_charge_at_mid-gap": {"r²SCAN": "+1", "r²SCAN+rVV10": "+1", "PBEsol": "+1", "HSE06": "+1", "DD-PBE0": "+1"}, "its_mean_energy_of_solution_eV": {"from_its_crystal": {"r²SCAN": -5.11, "r²SCAN+rVV10": -5.17, "PBEsol": -4.72}, "from_the_free_atom": {"r²SCAN": -5.95, "r²SCAN+rVV10": -6.09, "PBEsol": -5.65, "HSE06": -6.04, "DD-PBE0": -6.15}}, "references'_moments_μB": {"the_free_atom": 1.0}, "methods_agree_on": {"the_sign_from_its_crystal": true, "the_sign_from_the_free_atom": true}, "by_charge": {"+1": {"mean_from_its_crystal_eV": {"r²SCAN": -5.11, "r²SCAN+rVV10": -5.17, "PBEsol": -4.72}, "mean_from_the_free_atom_eV": {"r²SCAN": -5.95, "r²SCAN+rVV10": -6.09, "PBEsol": -5.65, "HSE06": -6.04, "DD-PBE0": -6.15}, "r²SCAN_lowest_sites": {"cell 1": {"from_its_crystal_eV": -5.12, "charge_correction_in_that_eV": 0.19, "film's_bonds_changed": "none", "neighbours_Å": "O 2.58, O 2.64, O 2.77, O 3.15", "guest's_Bader_charge_e": 0.94, "cell's_moment_μB": 0, "atoms_within_3.6_Å_of_the_guest_xyz": "O -0.90 1.64 1.77; O -0.43 -2.48 -0.81; O -2.13 1.41 -1.08; O -2.56 -0.96 1.56"}, "cell 2": {"from_its_crystal_eV": -5.1, "charge_correction_in_that_eV": 0.21, "film's_bonds_changed": "none", "neighbours_Å": "O 2.69, O 2.80, O 2.91, O 2.96", "guest's_Bader_charge_e": 0.95, "cell's_moment_μB": 0, "atoms_within_3.6_Å_of_the_guest_xyz": "O 1.34 -1.78 1.50; O 1.71 2.00 0.96; O -1.22 -2.52 0.80; O 2.09 0.35 -2.07"}}}}, "charges_with_no_value": {"0": "In r²SCAN an electron lies in the film, away from the guest, in most or all of the cells."}, "run_times": ["the guest's starting places, by geometry alone, 2 runs: 6 s each on 4 vCPUs (AMD EPYC).", "relaxations with a learned potential, and not DFT, 8 runs (109 atoms): 7 to 25 s each on one shared H100.", "relaxations at each charge, in r²SCAN at the searches' cutoff, in our DFT code, 2 runs (109 atoms): 2,872 to 3,581 s each on 8 vCPUs (Intel Xeon).", "single points in r²SCAN, then r²SCAN+rVV10, then PBEsol, with the search for lower states, in our DFT code, 4 runs (108 to 109 atoms): 149 to 312 s each on 8 vCPUs (AMD EPYC, Intel Xeon).", "single points in HSE06, then DD-PBE0, with the search for lower states, in our DFT code, 2 runs (108 atoms): 16 to 29 s each on one H200.", "single points in HSE06, then DD-PBE0, with the search for lower states, in our DFT code (109 atoms): 252 s on 16 vCPUs (AMD EPYC).", "relaxations of the film with the guest taken out, in r²SCAN at the searches' cutoff, in our DFT code, 2 runs (108 atoms): 163 to 188 s each on 4 vCPUs (Intel Xeon).", "single points in HSE06, then DD-PBE0, with the search for lower states, in our DFT code (109 atoms): 30 s on one H100.", "the free atom in r²SCAN, in our DFT code (1 atoms): 40 s on 8 vCPUs (AMD EPYC).", "the free atom in r²SCAN+rVV10, in our DFT code (1 atoms): 37 s on 8 vCPUs (AMD EPYC).", "the free atom in PBEsol, in our DFT code (1 atoms): 19 s on 8 vCPUs (AMD EPYC).", "the free atom in HSE06, in our DFT code (1 atoms): 25 s on 8 vCPUs (AMD EPYC).", "the free atom in DD-PBE0, in our DFT code (1 atoms): 43 s on 8 vCPUs (AMD EPYC).", "the guest's own crystal, relaxed in r²SCAN, in our DFT code (1 atoms): 12 s on 8 vCPUs (AMD EPYC).", "the guest's own crystal, relaxed in r²SCAN+rVV10, in our DFT code (1 atoms): 15 s on 8 vCPUs (AMD EPYC).", "the guest's own crystal, relaxed in PBEsol, in our DFT code (1 atoms): 11 s on 8 vCPUs (AMD EPYC)."]}